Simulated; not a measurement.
{"material": "ZrO2 with Al on 3.12% of the cation sites and V on 3.12% of the cation sites, stress-free", "wanted": "its permittivity, stiffness and piezoelectric constants", "series": ["ZrO2 with 1 Al on cation sites and 1 X on cation sites, in a cell of 32 formula units, stress-free: the element X changes", "Fluorite oxides with 1 Al on cation sites and 1 V on cation sites, in a cell of 32 formula units, stress-free: the host changes", "ZrO2 with 1 X on cation sites and 1 V on cation sites, in a cell of 32 formula units, stress-free: the element X changes", "ZrO2 with n Al on cation sites and n V on cation sites, in a cell of 32 formula units, stress-free: the number n changes"], "method": "Plane-wave PAW DFT in our DFT code, at 0 K, in a neutral periodic cell of 32 formula units, Zr30AlVO64, with a smooth cutoff centred at 570 eV (510 in HSE06). Structures were searched with the learned potential PET-MAD, and relaxed on the forces of r²SCAN+rVV10. The cations are in one fixed quasi-random arrangement. The search for the tetragonal phase leans against forms in which Hf and Zr lose their eighth bond, so such a form can lie lower. The cell's edges are relaxed and its angles held, but for the monoclinic one. Values in r²SCAN, PBEsol, LDA and HSE06 are each relaxed again in that functional, on its own lattice. Gaps are between the last filled and the first empty level on four k-points that include Γ, after a search for lower electronic states. Optical permittivities and Born charges are by perturbation theory, on k-points that our DFT code refines. The ions' harmonic response, the stiffness and the Berry phases are by finite differences on the k-point (¼, ¼, ¼), and in HSE06 on those four points.", "definitions": "Permittivities are relative and at fixed strain, stiffnesses are at fixed field, and piezoelectric constants are the proper ones. All are those of one domain, with no part from moving walls, hopping defects or a change of phase. Axes 1, 2 and 3 are x, y and z, which lie along or near each cell's a, b and c. In the polar phase a is the long axis, and c points along the polarisation as counted from the fluorite structure. The tetragonal phase has a cell like the fluorite's, and its fourfold axis is that of its largest shift, which is usually a. d33f is along c, with the plane across it clamped. A mean is a third of the trace. The effective polar frequency is that at which one vibration with all the Born charges' strength would give the ions' part of the permittivity. The shifts are means along axis 3, for a field or a strain along it, and linearity is tested only there. Coordinations are Hoppe's effective ones.", "known_errors": ["Mean errors of r²SCAN+rVV10 against measurements at room temperature, with marks that were set beforehand: monoclinic and polar fluorites' static permittivity, 17% on 4 values (mark 25%); bulk yttria-stabilised zirconia's static permittivity, 21% on 4 values (mark 20%) and 44% on 1 change with doping, which misses; doped tetragonal and cubic films' static permittivity, 41% on 6 values (mark 25%), which misses; yttria-stabilised zirconia's optical permittivity, 9% on 1 value (mark 10%).", "For HfO2 and its alloys alone, the sizes were off by these amounts: static permittivity −31 to +145% (8 values).", "For ZrO2 and its alloys alone, the sizes were off by these amounts: static permittivity −11 to +27% (6 values); optical permittivity +9% (1 value).", "Laboratories differ by up to about half on these permittivities. Stiffnesses, piezoelectric constants, strained films and uncompensated vacancies weren't checked against measurements.", "Against denser k-meshes, in one or two doped cells, the semilocal permittivities, stiffnesses and e33 moved by 0.2% at most, and the shears' e by under 2%, but the one k-point splits tetragonal HfO2's two equal principal values by up to 6%.", "In 16 polar cells VASP, along our DFT code's patterns of shifts, differed on average by 2.9% in the ions' part of ε33, 3.7% in e33 and 0.6% in C33.", "In 3 doped hafnias, the standard deviation between two or three quasi-random arrangements was 0 to 2% in the monoclinic phase's mean static permittivity, 1 to 5% in the polar one's, 18 to 39% in the tetragonal one's and 7 to 43% in e33.", "In 5 doped zirconias, the standard deviation between two or three quasi-random arrangements was 0 to 1% in the monoclinic phase's mean static permittivity, 1 to 10% in the polar one's, 2 to 7% in the tetragonal one's and 3 to 32% in e33."], "phases": {"polar orthorhombic (Pca2₁)": {"mean_static_permittivity": {"r²SCAN+rVV10": 28.7, "r²SCAN": 29.5, "PBEsol": 30.5, "LDA": 28.3, "HSE06": 28.3}, "static_permittivity_11_22_33": {"r²SCAN+rVV10": [23.6, 30.7, 31.8], "r²SCAN": [23.2, 32.2, 33.0], "PBEsol": [26.5, 32.3, 32.8], "LDA": [25.0, 29.5, 30.3], "HSE06": [22.2, 31.0, 31.8]}, "mean_optical_permittivity": {"r²SCAN+rVV10": 5.1, "r²SCAN": 5.07, "PBEsol": 5.58, "LDA": 5.59, "HSE06": 4.69}, "e33_C_per_m2": {"r²SCAN+rVV10": -1.85, "r²SCAN": -1.74, "PBEsol": -1.72, "LDA": -1.88, "HSE06": -1.66}, "e31_C_per_m2": {"r²SCAN+rVV10": -2.4, "r²SCAN": -2.64, "PBEsol": -2.36, "LDA": -1.84, "HSE06": -2.73}, "e32_C_per_m2": {"r²SCAN+rVV10": -2.13, "r²SCAN": -2.07, "PBEsol": -2.03, "LDA": -1.98, "HSE06": -1.92}, "e15_C_per_m2": {"r²SCAN+rVV10": -0.46, "r²SCAN": -0.54, "PBEsol": -0.46, "LDA": -0.28, "HSE06": -0.58}, "e24_C_per_m2": {"r²SCAN+rVV10": 0.98, "r²SCAN": 0.96, "PBEsol": 1.01, "LDA": 1.0, "HSE06": 0.84}, "d33_pm_per_V": {"r²SCAN+rVV10": -2.5, "r²SCAN": -2.0, "PBEsol": -2.1, "LDA": -3.0, "HSE06": -1.9}, "d31_pm_per_V": {"r²SCAN+rVV10": -5.9, "r²SCAN": -7.8, "PBEsol": -6.1, "LDA": -3.1, "HSE06": -8.8}, "d32_pm_per_V": {"r²SCAN+rVV10": -2.9, "r²SCAN": -2.5, "PBEsol": -2.8, "LDA": -3.0, "HSE06": -1.8}, "d15_pm_per_V": {"r²SCAN+rVV10": -6.8, "r²SCAN": -9.2, "PBEsol": -7.1, "LDA": -3.7, "HSE06": -10.6}, "d24_pm_per_V": {"r²SCAN+rVV10": 13.3, "r²SCAN": 13.3, "PBEsol": 14.6, "LDA": 13.5, "HSE06": 11.2}, "d33f_pm_per_V": {"r²SCAN+rVV10": -4.93, "r²SCAN": -4.61, "PBEsol": -4.74, "LDA": -5.04, "HSE06": -4.29}, "C11_C22_C33_GPa": {"r²SCAN+rVV10": [312, 367, 373], "r²SCAN": [285, 367, 374], "PBEsol": [306, 356, 360], "LDA": [352, 373, 372], "HSE06": [274, 381, 385]}, "C23_C13_C12_GPa": {"r²SCAN+rVV10": [124, 95, 120], "r²SCAN": [125, 86, 111], "PBEsol": [122, 98, 121], "LDA": [128, 115, 141], "HSE06": [128, 79, 109]}, "C44_C55_C66_GPa": {"r²SCAN+rVV10": [75, 70, 105], "r²SCAN": [73, 61, 97], "PBEsol": [70, 68, 100], "LDA": [75, 78, 111], "HSE06": [76, 57, 96]}, "Hill_bulk_and_shear_moduli_GPa": {"r²SCAN+rVV10": [191, 95], "r²SCAN": [183, 90], "PBEsol": [188, 90], "LDA": [207, 98], "HSE06": [182, 90]}, "gap_eV": {"r²SCAN+rVV10": 2.04, "r²SCAN": 2.13, "PBEsol": 1.76, "LDA": 1.68, "HSE06": 3.5}, "lattice_constants_A": {"r²SCAN+rVV10": [5.287, 5.042, 5.07], "r²SCAN": [5.309, 5.053, 5.083], "PBEsol": [5.269, 5.032, 5.058], "LDA": [5.219, 4.997, 5.019], "HSE06": [5.295, 5.038, 5.07]}, "what_explains_them_in_r²SCAN+rVV10": {"volume_per_cation_site_A3": 33.79, "density_g_per_cm3": 5.895, "by_element": {"Al": {"coordination": 5.1, "bond_A": 1.938, "bader_charge_e": 2.59, "mean_born_charge_e": 3.53, "shift_against_O_pm_per_MV_per_cm": 0.73, "shift_against_O_pm_per_percent_of_strain": -0.32}, "Zr": {"coordination": 6.5, "bond_A": 2.136, "bader_charge_e": 2.69, "mean_born_charge_e": 5.38, "shift_against_O_pm_per_MV_per_cm": 1.12, "shift_against_O_pm_per_percent_of_strain": -1.32}, "V": {"coordination": 4.8, "bond_A": 1.841, "bader_charge_e": 2.36, "mean_born_charge_e": 5.71, "shift_against_O_pm_per_MV_per_cm": 0.89, "shift_against_O_pm_per_percent_of_strain": -0.99}, "O": {"coordination": 3.2, "bond_A": 2.113, "bader_charge_e": -1.34, "mean_born_charge_e": -2.67}}, "largest_shear_stress_that_the_held_shape_leaves_GPa": 0.9, "anions'_mean_polar_shift_A": 0.245, "effective_polar_frequency_per_cm": 284, "ions'_part_of_the_permittivity_33": {"linear": 26.7, "between fields of ±1 MV/cm": 26.8}, "with_the_ions_clamped": {"e33_C_per_m2": 0.62, "C33_GPa": 432}, "ions'_part_of_e33_C_per_m2": {"linear": -2.47, "between strains of ±0.5%": -2.47}}}, "tetragonal (P4₂/nmc)": {"mean_static_permittivity": {"r²SCAN+rVV10": 44.2, "r²SCAN": 52.1, "PBEsol": 47.7, "LDA": 37.4, "HSE06": 47.8}, "static_permittivity's_principal_values": {"r²SCAN+rVV10": [19.7, 55.1, 57.7], "r²SCAN": [19.5, 63.7, 73.0], "PBEsol": [21.5, 58.8, 62.8], "LDA": [23.4, 41.1, 47.6], "HSE06": [19.9, 56.8, 66.6]}, "mean_optical_permittivity": {"r²SCAN+rVV10": 5.1, "r²SCAN": 5.07, "PBEsol": 5.59, "LDA": 5.6, "HSE06": 4.72}, "Hill_bulk_and_shear_moduli_GPa": {"r²SCAN+rVV10": [185, 52]}, "gap_eV": {"r²SCAN+rVV10": 2.73, "r²SCAN": 2.66, "PBEsol": 2.45, "LDA": 2.46, "HSE06": 4.02}, "lattice_constants_A": {"r²SCAN+rVV10": [5.201, 5.07, 5.074], "r²SCAN": [5.232, 5.082, 5.082], "PBEsol": [5.175, 5.058, 5.064], "LDA": [5.098, 5.02, 5.034], "HSE06": [5.211, 5.067, 5.066]}, "share_of_Hf_and_Zr_with_eight_bonds_of_those_that_vacancies_allow": {"r²SCAN+rVV10": 0.97, "r²SCAN": 0.97, "PBEsol": 0.97, "LDA": 1.0, "HSE06": 0.87}, "what_explains_them_in_r²SCAN+rVV10": {"volume_per_cation_site_A3": 33.45, "density_g_per_cm3": 5.955, "by_element": {"Al": {"coordination": 4.0, "bond_A": 1.847, "bader_charge_e": 2.59, "mean_born_charge_e": 3.3, "shift_against_O_pm_per_MV_per_cm": 1.15}, "Zr": {"coordination": 6.5, "bond_A": 2.145, "bader_charge_e": 2.7, "mean_born_charge_e": 5.44, "shift_against_O_pm_per_MV_per_cm": 2.08}, "V": {"coordination": 4.0, "bond_A": 1.745, "bader_charge_e": 2.32, "mean_born_charge_e": 4.93, "shift_against_O_pm_per_MV_per_cm": 0.63}, "O": {"coordination": 3.1, "bond_A": 2.106, "bader_charge_e": -1.34, "mean_born_charge_e": -2.68}}, "largest_shear_stress_that_the_held_shape_leaves_GPa": 0.5, "anions'_mean_tetragonal_shift_along_a_b_c_A": [0.28, 0.01, 0.08], "effective_polar_frequency_per_cm": 221, "ions'_part_of_the_permittivity_33": {"linear": 50.0, "between fields of ±1 MV/cm": 50.1}}}, "monoclinic (P2₁/c)": {"mean_static_permittivity": {"r²SCAN+rVV10": 20.6, "r²SCAN": 20.9, "PBEsol": 21.6, "LDA": 23.1, "HSE06": 20.2}, "static_permittivity's_principal_values": {"r²SCAN+rVV10": [16.7, 21.5, 23.4], "r²SCAN": [17.1, 21.7, 23.9], "PBEsol": [17.6, 22.5, 24.6], "LDA": [16.7, 22.3, 30.3], "HSE06": [16.7, 20.9, 23.1]}, "mean_optical_permittivity": {"r²SCAN+rVV10": 4.93, "r²SCAN": 4.9, "PBEsol": 5.38, "LDA": 5.4, "HSE06": 4.54}, "Hill_bulk_and_shear_moduli_GPa": {"r²SCAN+rVV10": [199, 84]}, "gap_eV": {"r²SCAN+rVV10": 2.11, "r²SCAN": 2.17, "PBEsol": 1.81, "LDA": 1.75, "HSE06": 3.51}, "lattice_constants_A": {"r²SCAN+rVV10": [5.335, 5.125, 5.165], "r²SCAN": [5.358, 5.141, 5.166], "PBEsol": [5.315, 5.115, 5.162], "LDA": [5.249, 5.068, 5.139], "HSE06": [5.342, 5.134, 5.146]}, "what_explains_them_in_r²SCAN+rVV10": {"angles_deg": [90.0, 90.0, 98.9], "volume_per_cation_site_A3": 34.87, "density_g_per_cm3": 5.712, "by_element": {"Al": {"coordination": 5.6, "bond_A": 1.956, "bader_charge_e": 2.6, "mean_born_charge_e": 3.52, "shift_against_O_pm_per_MV_per_cm": 0.72}, "Zr": {"coordination": 6.6, "bond_A": 2.134, "bader_charge_e": 2.68, "mean_born_charge_e": 5.31, "shift_against_O_pm_per_MV_per_cm": 0.6}, "V": {"coordination": 4.3, "bond_A": 1.816, "bader_charge_e": 2.36, "mean_born_charge_e": 5.49, "shift_against_O_pm_per_MV_per_cm": 0.73}, "O": {"coordination": 3.3, "bond_A": 2.113, "bader_charge_e": -1.33, "mean_born_charge_e": -2.63}}, "largest_shear_stress_that_the_held_shape_leaves_GPa": 0.4, "effective_polar_frequency_per_cm": 343, "ions'_part_of_the_permittivity_33": {"linear": 16.4, "between fields of ±1 MV/cm": 16.5}}}}, "changes": {"from": "ZrO2, stress-free", "the polar phase's mean static permittivity": {"r²SCAN+rVV10": 3.7, "r²SCAN": 3.7, "PBEsol": 4.1, "LDA": 3.8, "HSE06": 3.5, "methods_agree_on_the_sign": "yes"}, "the polar phase's e33, in C/m²": {"r²SCAN+rVV10": -0.19, "r²SCAN": -0.26, "PBEsol": -0.16, "LDA": -0.1, "HSE06": -0.25, "methods_agree_on_the_sign": "yes"}, "the polar phase's d33 with its plane clamped, in pm/V": {"r²SCAN+rVV10": -0.5, "r²SCAN": -0.71, "PBEsol": -0.45, "LDA": -0.28, "HSE06": -0.73, "methods_agree_on_the_sign": "yes"}, "the tetragonal phase's mean static permittivity": {"r²SCAN+rVV10": -4.5, "r²SCAN": -4.7, "PBEsol": -3.8, "LDA": -2.8, "HSE06": -4.5, "methods_agree_on_the_sign": "yes"}, "the monoclinic phase's mean static permittivity": {"r²SCAN+rVV10": 0.8, "r²SCAN": 0.8, "PBEsol": 1.0, "LDA": 3.6, "HSE06": 1.0, "methods_agree_on_the_sign": "yes"}}, "r²SCAN+rVV10_structure_of_the_polar_phase": {"cell_A": [[10.575, 0.0, 0.0], [0.0, 10.084, 0.0], [0.0, 0.0, 10.14]], "fractional_positions": {"Al": "0.9720 0.0056 0.9911", "Zr": "0.9843 0.9900 0.5003; 0.0147 0.7646 0.7576; 0.0154 0.7619 0.2452; 0.9818 0.4908 0.9949; 0.9944 0.4921 0.4949; 0.0104 0.2524 0.7458; 0.0156 0.2503 0.2423; 0.7642 0.9894 0.7521; 0.7695 0.9992 0.2435; 0.7411 0.7588 0.0052; 0.7340 0.7638 0.4970; 0.7682 0.4907 0.2526; 0.7307 0.2591 0.9988; 0.7405 0.2628 0.5076; 0.4901 0.9898 0.0001; 0.4861 0.9940 0.5028; 0.5065 0.7538 0.7459; 0.5173 0.7553 0.2511; 0.4816 0.4877 0.0062; 0.4839 0.4948 0.5021; 0.5112 0.2559 0.7545; 0.5188 0.2584 0.2576; 0.2610 0.9905 0.7571; 0.2689 0.9891 0.2508; 0.2346 0.7570 0.0034; 0.2317 0.7577 0.5020; 0.2610 0.4906 0.7518; 0.2630 0.4874 0.2503; 0.2300 0.2480 0.0000; 0.2372 0.2543 0.4994", "V": "0.7804 0.5045 0.7358", "O": "0.8573 0.8485 0.8674; 0.8840 0.8539 0.6204; 0.8627 0.8577 0.3678; 0.9015 0.8695 0.1122; 0.9301 0.5879 0.8131; 0.8165 0.5890 0.5832; 0.9313 0.5947 0.3271; 0.8211 0.5946 0.0774; 0.8423 0.3711 0.8592; 0.8944 0.3613 0.6187; 0.8667 0.3556 0.3712; 0.8858 0.3544 0.1161; 0.9294 0.0916 0.8323; 0.8221 0.0959 0.5824; 0.9333 0.0919 0.3271; 0.8225 0.0931 0.0685; 0.6120 0.8720 0.8743; 0.6344 0.8948 0.6250; 0.6147 0.8925 0.3756; 0.6446 0.8879 0.1256; 0.6897 0.6203 0.8119; 0.5687 0.6614 0.5698; 0.6833 0.6557 0.3255; 0.5722 0.6543 0.0713; 0.5921 0.3696 0.8938; 0.6545 0.3991 0.6493; 0.6180 0.3942 0.3880; 0.6363 0.3914 0.1341; 0.6747 0.1450 0.8312; 0.5710 0.1640 0.5740; 0.6868 0.1594 0.3291; 0.5732 0.1496 0.0860; 0.3602 0.8545 0.8756; 0.3839 0.8574 0.6270; 0.3654 0.8542 0.3768; 0.3973 0.8569 0.1246; 0.4328 0.5894 0.8253; 0.3199 0.5953 0.5780; 0.4326 0.5887 0.3231; 0.3164 0.5900 0.0773; 0.3513 0.3574 0.8767; 0.3907 0.3600 0.6273; 0.3657 0.3572 0.3782; 0.3857 0.3503 0.1286; 0.4303 0.0889 0.8264; 0.3196 0.0912 0.5775; 0.4343 0.0924 0.3282; 0.3212 0.0861 0.0712; 0.1017 0.9004 0.8932; 0.1330 0.8924 0.6329; 0.1137 0.8914 0.3808; 0.1542 0.8720 0.1415; 0.1778 0.6590 0.8252; 0.0668 0.6576 0.5778; 0.1793 0.6504 0.3308; 0.0667 0.6504 0.0728; 0.1028 0.3877 0.8705; 0.1413 0.3909 0.6211; 0.1148 0.3870 0.3706; 0.1348 0.3853 0.1207; 0.1807 0.1592 0.8179; 0.0694 0.1553 0.5720; 0.1842 0.1559 0.3210; 0.0670 0.1379 0.0708"}}, "run_times": ["one phase's search with PET-MAD, and its r²SCAN+rVV10 relaxations in our DFT code, 6 runs (96 atoms): 153 to 412 s each on 8 vCPUs (AMD EPYC, Intel Xeon).", "r²SCAN+rVV10 relaxations and responses to fields and strains, for 3 phases, in our DFT code (96 atoms): 3,255 s on 16 vCPUs (Intel Xeon).", "the phases relaxed again in r²SCAN, in our DFT code, with steps from PET-MAD (96 atoms): 210 s on 8 vCPUs (AMD EPYC).", "r²SCAN relaxations and responses to fields and strains, for 3 phases, in our DFT code (96 atoms): 4,142 s on 16 vCPUs (Intel Xeon).", "the phases relaxed again in PBEsol, in our DFT code, with steps from PET-MAD (96 atoms): 136 s on 8 vCPUs (AMD EPYC).", "PBEsol relaxations and responses to fields and strains, for 3 phases, in our DFT code (96 atoms): 1,452 s on 16 vCPUs (Intel Xeon).", "the phases relaxed again in LDA, in our DFT code, with steps from PET-MAD (96 atoms): 241 s on 8 vCPUs (AMD EPYC).", "LDA relaxations and responses to fields and strains, for 3 phases, in our DFT code (96 atoms): 3,063 s on 16 vCPUs (Intel Xeon).", "HSE06 relaxations and responses to fields and strains, for 3 phases, in our DFT code (96 atoms): 12,197 s on 16 vCPUs (AMD EPYC)."]}